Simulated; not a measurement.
{"formula": "Cs2K2OCl2", "space_group": "I4/mmm", "property": "Bader charges", "method": {"name": "r²SCAN+rVV10, with Bader's analysis of the density", "program": "our DFT code", "known_error": "In our tests on over 100 crystals, our DFT code's and VASP's mean charges of an element differed by 0.01 e in the median, and by about 0.3 e at most, in perchlorates, where our DFT code's match a calculation with all the electrons."}, "notes": ["A Bader charge is not an oxidation state: in a salt it's usually smaller, and in an alloy it also counts how the atoms share the space.", "Our own script averages the atoms' charges, and gives any maximum of the density on a bond between two like atoms of a non-metal or metalloid to those atoms.", "The remaining notes are on the crystal's structure and ground state.", "The gap in r²SCAN+rVV10 is typically 20 to 30% too narrow, by our tests."], "values": {"mean_charges_e": {"Cs": 0.8, "K": 0.8, "O": -1.48, "Cl": -0.86}, "mean_basin_volumes_Å3": {"Cs": 40.5, "K": 20.2, "O": 18.4, "Cl": 38.9}}, "structure": {"cell": {"a": 5.125, "c": 17.082}, "sites": [["Cs", "4e", 0, 0, 0.1597], ["K", "4c", 0, 0.5, 0], ["O", "2a", 0, 0, 0], ["Cl", "4e", 0, 0, 0.3731]], "relaxed_in": "r²SCAN+rVV10", "starting_structure": "a calculated one, made by putting other elements into a structure from the Materials Project or the Crystallography Open Database and relaxing it with the learned potential PET-OMat"}, "ground_state": {"method": "r²SCAN+rVV10", "program": "our DFT code", "energy_above_hull_meV_per_atom": 8, "magnetic_order": "none"}, "notes_on_the_results": {"notes": ["The basins leave out 3% of the cell, where the density is under 0.001 electrons per bohr³."]}, "run_times": {"this_property": ["Our DFT code, r²SCAN+rVV10 single point with Bader charges (7 atoms, 200 k-points): 13 s on 4 vCPUs (Intel Xeon)."]}}